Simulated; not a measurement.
{"formula": "Pd4Pt3Au2", "space_group": "C2/m", "property": "orbital make-up of the electronic states", "method": {"name": "r²SCAN, with Löwdin's projections of the states", "program": "our DFT code", "known_error": "In our tests on 61 crystals, our DFT code and VASP agreed within 0.05 eV on a centre and 1 point on a share nine times in ten, but another choice of orbitals often changes a share by 10 to 60% of itself, and typically moves a centre by 0.1 eV, or by 0.3 for an early metal's d and 0.7 for a metal's p."}, "notes": ["Our DFT code projects the states on free atoms' orbitals, made orthogonal by Löwdin's method, and our own script averages over energy, so counts and shares are approximate.", "A shell's centre is the mean energy of the middle 80% of its filled states, over all its element's atoms, and its marks are the means around their 10% and 90% points. Its count includes its share of the bonds, so a formally empty shell has one too.", "Energies are from the Fermi level, and states are counted down to −12 eV. A shell may have gaps between its marks, so its centre is a mean and needn't be a level. Weight in a distant band can pull a mark far out, and the centre too.", "Densities of states are of both spins, and are converged to about 5%, except beside narrow peaks and in dips. Those at the Fermi level are averaged over about 0.1 eV, so beside a steep edge they take in its tail.", "The rest of the states lies in shells that aren't named, such as most elements' outer s, or in no orbital, as between the atoms. Most metals' empty p shells aren't projected on, so their neighbours' counts and shares take in part of that weight.", "These states are calculated without spin–orbit coupling, which would split Au 5d and Pt 5d."], "caution": "The crystal's structure or ground state is in some doubt; see the notes after the results.", "values": {"filled_shells": {"Pd 4d": {"electrons_per_atom": 9.3, "centre_eV": -2.53, "lower_mark_eV": -4.8, "upper_mark_eV": -0.5}, "Pt 5d": {"electrons_per_atom": 9.0, "centre_eV": -2.74, "lower_mark_eV": -5.3, "upper_mark_eV": -0.4}, "Au 5d": {"electrons_per_atom": 9.7, "centre_eV": -4.23, "lower_mark_eV": -6.2, "upper_mark_eV": -1.5}}, "states_at_the_fermi_level_per_eV_per_atom": 1.23, "mean_states_per_eV_per_atom_in_ranges_from_the_fermi_level": {"−1.5 to 0 eV": 1.61, "−0.3 to 0 eV": 1.64, "0 to 0.3 eV": 0.96, "0 to 1.5 eV": 0.43}, "shares_at_the_fermi_level_percent": {"Pd 4d": 48, "Pt 5d": 41, "Au 5d": 5, "the rest": 7}, "states_at_the_fermi_level_per_eV_per_atom_of_its_element": {"Pd 4d": 1.32, "Pt 5d": 1.5, "Au 5d": 0.26}}, "structure": {"cell": {"a": 14.55, "b": 2.776, "c": 7.697, "beta": 114.93}, "sites": [["Pd", "4i", 0.1859, 0, 0.3341], ["Pd", "4i", 0.4806, 0, 0.669], ["Pt", "2a", 0, 0, 0], ["Pt", "4i", 0.1458, 0, 0.6567], ["Au", "4i", 0.3343, 0, 0.0013]], "relaxed_in": "r²SCAN", "starting_structure": "a calculated one from the Alexandria database"}, "ground_state": {"method": "r²SCAN", "program": "our DFT code", "energy_above_hull_meV_per_atom": 103, "magnetic_order": "ferromagnetic", "kind_of_order_is_decided_in_this_method": false}, "notes_on_the_results": {"notes": ["Within 1.5 eV of the Fermi level the density of states, per eV and atom and averaged over about 0.1 eV, is highest (1.94) at −0.35 eV. Within 1.5 eV of the Fermi level it is lowest (0.27) at +0.85 eV.", "The remaining notes are on the crystal's structure and ground state.", "The magnetic order is undecided, since the lowest states are too close to rank with confidence. DFT often gives a metal weak moments that the real one lacks, so this one's may not be real.", "The moments vanish in a run with spin–orbit coupling, so the magnetic order that is given may exist only without it."]}, "run_times": {"this_property": ["Our DFT code, r²SCAN single point with density of states (9 atoms, 845 k-points, 5,760-point k-mesh for the density of states, spin-polarised): 13 min on 16 vCPUs (Intel Xeon)."]}}